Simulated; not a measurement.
{"formula": "Tl2W3MoO12", "space_group": "C2/m", "property": "magnetic ground state among collinear orders", "method": {"name": "r²SCAN+U (U = 3 eV on W and 2.7 eV on Mo)", "program": "dft", "known_error": "On oxides and halides with a U in our tests, it told rightly whether a magnet has a net moment or is an antiferromagnet in 158 of 184, missed measured ordered moments by 0.3 μB on average, and gave an order to 10 of 11 that really have none. Its competing phases and elements may have used any of our builds. Put on one zero, their energies agreed within 0.13 meV per atom in nine of ten, but about one magnetic run in fifty ended in another state."}, "notes": ["The moments are spins alone, and a site's is that within a sphere whose radius is about 0.4 of its atom's shortest bond. That holds only a third to three quarters of a 4d or 5d ion's spin.", "A label such as W1 counts that element's sites, in the structure's order.", "The values with spin–orbit coupling rest on a further run, with no atom moved and the spins started along c. All the others leave it out.", "The gap in r²SCAN+U may be too narrow, but a U on Mo or W can also open a gap in a crystal that is really a metal.", "With a U, an order of the d orbitals can distort a crystal far more than it really does."], "caution": "Some of these results are doubtful; see the notes after them.", "values": {"magnetic_order": "ferromagnetic", "kind_of_order_is_decided_in_this_method": false, "net_moment_μB_per_formula_unit": 2.0, "magnetisation_T": 0.085, "site_moments_μB": {"W1": 0.03, "Mo": 1.07}, "with_spin_orbit": {"sizes_of_spin_moments_μB": {"Mo": 1.06}, "net_spin_moment_μB_per_formula_unit": 1.99}, "without_it_on_the_same_k_points": {"sizes_of_spin_moments_μB": {"Mo": 1.07}, "net_spin_moment_μB_per_formula_unit": 2.0}, "list_of_orders_from_another_structure_or_filling": [{"order": "parallel spins", "energy_meV_per_magnetic_atom": 0}, {"order": "spins opposed in 1/3 of the Mo–Mo pairs at 7.29 Å and 1/6 at 7.34 Å", "energy_meV_per_magnetic_atom": 1.3}, {"order": "spins opposed in 2/3 of the Mo–Mo pairs at 7.29 Å and 1/3 at 7.34 Å", "energy_meV_per_magnetic_atom": 3.0}, {"order": "spins opposed in 2/3 of the Mo–Mo pairs at 7.29 Å and 2/3 at 7.34 Å", "energy_meV_per_magnetic_atom": 6.0}]}, "structure": {"cell": {"a": 12.65, "b": 7.276, "c": 7.35, "beta": 125.44}, "sites": [["Tl", "4i", 0.3346, 0, 0.1267], ["W", "2a", 0, 0, 0], ["W", "4f", 0.25, 0.25, 0.5], ["Mo", "2c", 0, 0, 0.5], ["O", "4i", 0.0687, 0, 0.8325], ["O", "4i", 0.3085, 0, 0.5573], ["O", "8j", 0.1255, 0.1837, 0.1934], ["O", "8j", 0.1302, 0.1914, 0.5654]], "relaxed_in": "r²SCAN+U (U = 3 eV on W and 2.7 eV on Mo)", "starting_structure": "a calculated one from the Alexandria database"}, "ground_state": {"method": "r²SCAN+U", "program": "dft", "energy_above_hull_meV_per_atom": 29}, "notes_on_the_results": {"notes": ["By their coarse meshes of k-points, the list's energies can be several meV off.", "The runs in the list of orders had another structure, spin state or filling of the orbitals than the ground state, so their energies don't measure the coupling of its spins.", "The crystal's relaxation began in space group R-3m with 18 atoms in the primitive cell, and didn't keep that symmetry.", "The magnetic order is undecided, since the lowest states are too close to rank with confidence. One of them has opposed spins and no net moment, and the values are for another.", "This is the lowest state found from six collinear starts. The list's distances and energies, per Mo, are from rougher runs with fewer k-points, on the structure to which parallel spins first relaxed. With the two compared states relaxed and with the full k-points, the best other state of short period (spins opposed in 2/3 of the pairs at 7.29 Å and 1/3 at 7.34 Å) lies 1.8 meV per Mo higher. An order that turns over less often, as with two layers up and two down, or unevenly, as with one spin in four, lies closer to parallel spins, at +0.8 meV per Mo with the full k-points, but isn't counted as the best other state. In the rougher runs, an opposed order at +3.0 meV per Mo has a gap in r²SCAN+U that is 0.13 eV wider than parallel spins'. The list leaves out further states, from +8.9 up.", "Parallel spins gain 80 meV per Mo by a distortion that changes the crystal's symmetry, to which an opposed order led, and the comparison allows for that.", "The electrons with a U may settle in several states, and this is the lowest that a search found in this cell. The orbitals with a U have less symmetry than the starting structure, and the atoms were free to follow."]}}